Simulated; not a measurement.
{"formula": "Hf3TiRu2", "space_group": "P4/mmm", "property": "Bader charges", "method": {"name": "r²SCAN, with Bader's analysis of the density", "program": "our DFT code", "known_error": "In our tests on over 100 crystals, our DFT code's and VASP's mean charges of an element differed by 0.01 e in the median, and by about 0.3 e at most, in perchlorates, where our DFT code's match a calculation with all the electrons."}, "notes": ["Sites are numbered by element in the order of the structure's list, and are given only where an element's atoms differ by 0.05 e or more.", "A Bader charge is not an oxidation state: in a salt it's usually smaller, and in an alloy it also counts how the atoms share the space.", "Our own script averages the atoms' charges, and gives any maximum of the density on a bond between two like atoms of a non-metal or metalloid to those atoms.", "Electrons between the atoms, as in an electride, count as an atom's unless the density has a maximum there.", "The values leave out spin–orbit coupling.", "The remaining notes are on the crystal's structure and ground state.", "r²SCAN can give a metal moments that are too large, or that the real one lacks, and can choose the wrong order."], "values": {"mean_charges_e": {"Hf": 1.06, "Ti": 0.22, "Ru": -1.7}, "charges_of_unlike_sites_e": {"Hf1": 1.57, "Hf2": 0.81}, "mean_basin_volumes_Å3": {"Hf": 15.8, "Ti": 16.1, "Ru": 21.9}}, "structure": {"cell": {"a": 3.247, "c": 10.168}, "sites": [["Hf", "1a", 0, 0, 0], ["Hf", "2g", 0, 0, 0.3164], ["Ti", "1d", 0.5, 0.5, 0.5], ["Ru", "2h", 0.5, 0.5, 0.1584]], "relaxed_in": "r²SCAN", "starting_structure": "a calculated one from the Alexandria database"}, "ground_state": {"method": "r²SCAN", "program": "our DFT code", "energy_above_hull_meV_per_atom": 31, "magnetic_order": "antiferromagnetic"}, "run_times": {"this_property": ["Our DFT code, r²SCAN single point with Bader charges (12 atoms, 512 k-points, spin-polarised): 32 s on 16 vCPUs (AMD EPYC)."]}}